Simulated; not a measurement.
{"formula": "Ag2GeTeS2", "space_group": "Imm2", "property": "point defect", "of": {"defect": "Ag vacancy"}, "method": {"name": "r²SCAN+rVV10 supercell at one k-point, searched from several starting structures in PBEsol, corrected for its size, and set against HSE06's band edges", "program": "VASP 6.6.1, with our DFT code for the band edges and the permittivity, and pydefect 0.10.1 for the correction"}, "notes": ["The remaining notes are on the crystal's structure and ground state.", "r²SCAN+rVV10 puts Cu's and Ag's filled d levels too high, so such a compound's gap is typically 0.6 to 1.1 eV too narrow, and can close."], "caution": "Some of these results are doubtful; see the notes after them.", "values": {"host_band_gap_eV": 0.98, "stable_charges": [0, -1], "transition_levels": [{"charges": "0/-1", "above_valence_band_eV": 0.03, "below_conduction_band_eV": 0.95, "kind": "shallow acceptor"}], "formation_energy_with_fermi_level_at_valence_band_top_eV": {"0": 0.83, "-1": 0.87}, "formation_energy_with_fermi_level_in_mid_gap_eV": 0.38, "growth_for_these_energies": {"favours_the_defect": "most", "chemical_potentials_from_elements_at_0_K_eV": {"Ag": -0.12}, "in_equilibrium_with": ["the phases into which the crystal would decompose, in its place", "elemental Te", "solid Ag₂Te from the Materials Project"]}, "opposite_growth": {"chemical_potentials_from_elements_at_0_K_eV": {"Ag": 0.0}, "in_equilibrium_with": ["the phases into which the crystal would decompose, in its place", "elemental Ag"], "adds_to_formation_energy_eV": 0.12}}, "structure": {"cell": {"a": 4.113, "b": 11.938, "c": 6.065}, "sites": [["Ag", "4d", 0, 0.3204, 0], ["Ge", "2a", 0, 0, 0.0779], ["Te", "2b", 0, 0.5, 0.3006], ["S", "4d", 0, 0.1577, 0.2643]], "relaxed_in": "r²SCAN+rVV10", "starting_structure": "a calculated one, made by putting other elements into a structure from the Materials Project or the Crystallography Open Database and relaxing it with the learned potential PET-OMat"}, "ground_state": {"method": "r²SCAN+rVV10", "program": "our DFT code", "energy_above_hull_meV_per_atom": 37, "magnetic_order": "none"}, "notes_on_the_results": {"notes": ["Charges from +1 to −1 were calculated, in a supercell of 48 atoms whose images lie 10.2 Å apart. There, at one mean-value k-point, away from Γ, VASP relaxed six defect structures with PBEsol, and then, with r²SCAN+rVV10, the best at each charge that the defect held. A relaxation stops, often at its first step in the second functional, once it is predicted to gain under 4 meV more in the first or 8 meV in the second, and that gain is counted. One that runs out of steps may have up to 50 meV left. The size correction (after Kumagai and Oba) uses a static permittivity of 9.9 to 12.3 by axis, from our DFT code's perturbation theory with r²SCAN. That functional gives this crystal a direct gap of only 0.42 eV, so the permittivity is a rough one, from a coarse k-mesh that avoids the points of high symmetry.", "Aligned by the mean electrostatic potential, HSE06's valence-band top lies 0.39 eV below r²SCAN+rVV10's, and its conduction-band bottom 0.20 eV above r²SCAN+rVV10's, whose gap is 0.39 eV with the supercell's settings. These values leave out spin–orbit coupling, which hardly changes the ground state's gap. Unless it is said below, a deep level stays put while those edges move, so its depth changes by that edge's shift.", "The level (0/−1) is shallow: no deeper state of its hole was found by a search that began in PBEsol, and a hydrogen-like model with a calculated band mass of 0.3 free-electron masses binds it by roughly 0.034 eV.", "At a charge of −1, its 3 nearest S (at first 2.52 Å away) move about 0.2 Å inwards, and its nearest Te (at first 2.81 Å away) moves about 0.3 Å inwards.", "These energies put the crystal 37 meV per atom above its competing phases of other formulas, so it is taken as level with them, which narrows the chemical potentials' range or fixes them.", "With the Fermi level less than 0.12 eV below the conduction-band bottom its energy is below zero, so it would form until it had pushed the Fermi level back."], "on_the_method": {"known_error": "This sort of defect wasn't checked systematically, but donors' levels deeper than 0.1 eV were 0.4 eV from measured ones on average, and anion vacancies' 0.6 eV; formation energies were 0.5 eV off for Schottky and Frenkel pairs, nearly all in halides, and a like calculation of neutral oxygen vacancies was 0.8 eV off."}}, "run_times": {"this_property": ["Our DFT code, r²SCAN single point, 2 runs (6 atoms): 9 s (64 k-points) and 15 s (240 k-points) on 4 vCPUs (AMD EPYC).", "Our DFT code, r²SCAN single point with band energies, 2 runs (6 atoms, 144 k-points): 9 s (bands at 4 k-points) and 29 s (bands at 162 k-points) on 4 vCPUs (AMD EPYC).", "Our DFT code, HSE06 single point with band energies (6 atoms, 135 k-points, bands at 1 k-point): 70 s on 16 vCPUs (AMD EPYC).", "Our DFT code, HSE06 single point (6 atoms, 135 k-points): 60 s on 16 vCPUs (AMD EPYC).", "Our DFT code, r²SCAN single point with band energies (6 atoms, 135 k-points, bands at 4 k-points): 11 s on 4 vCPUs (Intel Xeon 6975P-C).", "Our DFT code, r²SCAN DFPT permittivity and Born charges with their ground state (6 atoms, 48 k-points): 1.7 min on 4 vCPUs (AMD EPYC).", "Our DFT code, r²SCAN DFPT Γ-point phonons with their ground state (6 atoms, 48 k-points): 5.9 min on 4 vCPUs (AMD EPYC 9R45).", "pydefect, finite-size charge corrections, 5 runs: 2 to 3 s each on 4 vCPUs, summing to 11 s.", "Its runs, timed or not, include those on the perfect crystal, and any on an element, but not those behind its hull of competing phases."]}}